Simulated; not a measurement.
{"formula": "BeZnGe2As4", "space_group": "I-4", "property": "point defect", "of": {"defect": "C on As's site"}, "method": {"name": "DD-RSH-CAM supercell at one k-point, with the atoms held where r²SCAN left them after a search in PBEsol, and corrected for its size", "program": "VASP 6.6.1, with our DFT code for the band gap and the permittivities, and pydefect 0.10.1 for the correction", "known_error": "Four deep acceptors' levels were 0.4 to 1.2 eV deeper than measured."}, "notes": ["Charges from +1 to −1 were calculated, in a supercell of 48 atoms whose images lie 10.3 Å apart. There, at one mean-value k-point, away from Γ, VASP relaxed seven defect structures with PBEsol, and then, with r²SCAN, the best at each charge that the defect held. A relaxation stops, often at its first step in the second functional, once it is predicted to gain under 4 meV more in the first or 8 meV in the second, and that gain is counted. One that runs out of steps may have up to 50 meV left. The size correction (after Kumagai and Oba) uses a static permittivity of 13.4 to 13.7 by axis.", "Only the nearest neighbours are listed, so longer bonds may be left out.", "A shallow level's depth isn't the hybrid's own, since the model takes its mass and permittivity from the study in r²SCAN."], "caution": "Some of these results are doubtful; see the notes after them.", "values": {"host_band_gap_eV": 1.34, "stable_charges": [0, -1], "transition_levels": [{"charges": "0/-1", "above_valence_band_eV": 0.03, "below_conduction_band_eV": 1.31, "kind": "shallow acceptor"}]}, "structure": {"cell": {"a": 5.53, "c": 11.049}, "sites": [["Be", "2a", 0, 0, 0], ["Zn", "2c", 0, 0.5, 0.25], ["Ge", "2b", 0, 0, 0.5], ["Ge", "2d", 0, 0.5, 0.75], ["As", "8g", 0.2363, 0.2369, 0.12]], "relaxed_in": "r²SCAN", "starting_structure": "a calculated one from the Open Quantum Materials Database"}, "ground_state": {"method": "r²SCAN", "program": "our DFT code", "energy_above_hull_meV_per_atom": 9, "magnetic_order": "none"}, "notes_on_the_results": {"notes": ["VASP then ran DD-RSH-CAM on two of the defect's structures and on the perfect cell, with the atoms held. Those are the states that were stable in r²SCAN or might become so, and the hybrid hasn't tested any other charge. The valence-band top is the perfect cell's highest level, moved by r²SCAN's step from its k-point to the true top, and the gap of 1.3 eV is DD-RSH-CAM's by our DFT code. DD-RSH-CAM's share of exact exchange falls from 100% at short range to 8% at long range, which is the inverse of the crystal's electronic permittivity, and is half way between at 0.4 Å.", "As the Fermi level rises through the gap, the defect's charge goes from 0 to −1. (0/−1) is shallow: no deeper state of its hole was found, and a hydrogen-like model with a calculated band mass of 0.35 free-electron masses binds it by roughly 0.026 eV. No positive state was found to be stable in the gap.", "Counting from the valence-band top, the study from r²SCAN's energies, in HSE06's gap of 1.3 eV, has (0/−1) shallow, about 0.026 eV from the valence-band top by a hydrogen-like model.", "At a charge of −1, it has 1 Be at 1.84 Å, 2 Ge at 2.00 Å and 1 Zn at 2.07 Å, where As had 1 Be at 2.28 Å, 1 Zn at 2.43 Å and 2 Ge at 2.44 Å.", "In DD-RSH-CAM some of the charge is in a band at a charge of 0, so that state is left out.", "These further numbers aren't settled. A state at a charge of 0 isn't counted, since some of the charge is in a band. If it is counted, then by DD-RSH-CAM's own states, at 0 and −1, (0/−1) lies 0.15 eV above the valence-band top. The energy of so spread a hole depends on the cell. At its one k-point, the perfect crystal's highest filled level lies 0.20 eV below the valence-band top, and the hole gains up to 0.16 eV by exchange with itself.", "The remaining notes are on the crystal's structure and ground state.", "At its size, the gap in r²SCAN is typically 20 to 40% too narrow, by our tests, and can be under half the real one."]}, "run_times": {"this_property": ["Our DFT code, r²SCAN DFPT permittivity and Born charges with their ground state (8 atoms, 128 k-points, 432-point k-mesh for the density and further k-points of its own for the field's response): 1.9 min on 16 vCPUs (AMD EPYC).", "Our DFT code, RPA@r²SCAN dielectric matrix at one q-point with its ground state (8 atoms, 4 k-points, 705 empty bands, 150 eV screening cutoff): 12 s on 16 vCPUs (AMD EPYC).", "Our DFT code, DD-RSH-CAM single point (8 atoms, 5×5×5 k-mesh): 61 s on 16 vCPUs (AMD EPYC).", "Our DFT code, DD-RSH-CAM's screened stand-in single point with band energies (8 atoms, 5×5×5 k-mesh, bands at 3 k-points): 1.7 min on 16 vCPUs (AMD EPYC).", "Our DFT code, r²SCAN single point (8 atoms, 4×4×4 k-mesh): 8 s on 4 vCPUs (AMD EPYC).", "Our DFT code, HSE06 single point with band energies (8 atoms, 5×5×5 k-mesh, bands at 3 k-points): 98 s on 16 vCPUs (AMD EPYC).", "Our DFT code, r²SCAN single point with band energies (8 atoms, 128 k-points, bands at 4 k-points): 11 s on 4 vCPUs (AMD EPYC).", "Our DFT code, r²SCAN DFPT Γ-point phonons, permittivity and Born charges with their ground state (8 atoms, 128 k-points, 432-point k-mesh for the density and further k-points of its own for the field's response): 2.1 min on 16 vCPUs (AMD EPYC).", "pydefect, finite-size charge corrections, 7 runs: 2 to 3 s each on 4 vCPUs (AMD EPYC), summing to 20 s.", "Its runs, timed or not, include those on the perfect crystal, and the semilocal search for the defect's structures."]}}